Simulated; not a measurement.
{"material": "amorphous SiO₂/largely crystalline HfO₂ with an oxide layer of 75% Ba and 25% Sc", "family": "dipole layers between amorphous silica and largely crystalline hafnia", "design": {"dopant": "Ba", "codopant": "Sc", "share": 25}, "added_cations_1e14_per_cm2": {"Ba": 5.44, "Sc": 1.81}, "method": "Learned potentials made this structure. NEP89 quenched the two films, and PET-MAD relaxed them, and then, with every mass set to 25 u, melted the middle of the stack at 5000 K, held it at 3200 K for 4.5 ps, cooled it to 1400 K in 9 ps and then to 100 K, and relaxed it. r²SCAN at 500 eV (PAW, Γ point, dipole correction) then relaxed it for up to 12 steps, towards 0.12 eV/Å. Atoms tagged 0 stayed where the potentials put them, and those tagged 2 moved as one body. The undoped stacks' and crystalline oxides' values were calculated beforehand in the DFT code, with the same PAW files. A threshold shift is the vacuum step of a blank, which is the same stack with a layer of HfO₂, less this stack's.", "check_against_measurements": "This method missed its check: for six elements, differences between mean shifts were 0.32 V off, where 0.25 was allowed and predicting no change gives 0.44. That supports a large change's direction, and not its size. The other quantities are unchecked. No measured shift was compared for Ba. Measured with Sc alone, in other stacks: −0.05 V for a whole film of its oxide, with fixed charge taken out (Adachi et al., ECS Transactions 11(4), 157, 2007).", "limits": "There is no silicon channel, gate metal or fixed charge, and the layer was put at the interface by hand. The potentials have no explicit long-range electrostatics. PET-MAD's energies favour large dipoles more than r²SCAN's do, so it probably exaggerates differences between layers. The slab's free faces can set its gap. The melt's height is fixed by an assumed volume for each oxide, which the added thickness mostly repeats.", "note": "This is one small glass. Its step scatters from glass to glass by 0.6 to 1.2 V, depending on the layer, so only the mean of many is a prediction. A state's shares are as the DFT code divides it among the atoms, and another division would give other shares.", "zero_of_the_shifts": "The blank only adds HfO₂ to HfO₂, which should shift nothing, yet its vacuum step lies 0.26 ± 0.05 V from that of the stack with no layer, for an unknown cause. So the zero of these shifts is unsure by about that much, and those from the blank were mostly more negative than the measured ones.", "threshold_shift_of_all_cells_V": {"mean": -1.13, "standard_error": 0.088, "cells": 126, "mean_from_the_stack_with_no_layer": -0.873}, "r2SCAN": {"vacuum_step_hafnia_less_silica_eV": -0.664, "slab_gap_eV": 4.018, "highest_filled_state_shares": {"Si": 0.02, "O": 0.94, "Hf": 0.02, "Ba": 0.02, "Sc": 0.0}, "lowest_empty_state_shares": {"Si": 0.39, "O": 0.58, "Hf": 0.0, "Ba": 0.02, "Sc": 0.0}, "threshold_shift_V": -0.728, "largest_force_left_eV_per_angstrom": 0.051, "dopants": {"Ba": {"effective_coordination_number": 5.95, "oxygen_bond_angstrom": 2.74, "share_of_its_oxygens_on_Si": 0.64, "share_of_its_oxygens_on_Hf": 0.48}, "Sc": {"effective_coordination_number": 5.73, "oxygen_bond_angstrom": 2.105, "share_of_its_oxygens_on_Si": 0.0, "share_of_its_oxygens_on_Hf": 1.0}}, "Si_O_Si_bridges": 42, "oxygens_on_one_Si": 11, "O_O_bonds": 0}, "structure_from_the_learned_potentials": {"cell_angstrom": [10.5, 10.5, 29.0], "elements": "Si O O O O O O O O O Si Si O Si O O O O O Si O O Si Si Si O O Si O O O O O Si Si Si Si O O O Si O Si O O Si O Si O O O O O O O Si Si O O Si O Si Si O O Si O O O O O Si Hf Hf O Hf Hf O O O Hf O Hf O O O O O O O O O O O Hf Hf O O O O O O O O O O O Hf O O O Hf O Hf Hf O Hf O O Hf O Hf Hf O O Hf O O Hf O O Hf Hf O Hf O O O Hf O Hf O O Hf Ba Sc O Ba Ba O O Ba Ba Sc Ba O O O O O O", "tags": "01001000000011111010000110011010001111010101011010101011001001100001111011121212221222222221112211222112122112121211121212221112211121211112122111111111111111111", "positions_angstrom": [[1.001, 0.464, 6.048], [0.542, 9.071, 9.862], [0.733, 9.462, 5.421], [10.414, 1.648, 5.706], [2.574, 8.698, 11.463], [9.079, 9.995, 8.385], [3.467, 5.588, 7.26], [7.79, 6.24, 5.06], [2.524, 7.428, 5.435], [0.857, 7.606, 7.373], [3.625, 1.691, 6.511], [9.263, 5.832, 5.642], [0.549, 10.2, 12.234], [5.404, 9.018, 13.277], [6.186, 2.361, 12.348], [6.857, 1.83, 19.622], [8.047, 6.801, 10.991], [1.061, 4.887, 7.609], [2.579, 0.81, 11.038], [0.24, 6.236, 8.002], [2.949, 3.075, 6.998], [9.174, 3.035, 7.739], [0.988, 7.881, 5.77], [9.115, 5.654, 10.452], [3.859, 4.594, 10.708], [4.939, 6.402, 5.112], [7.831, 2.153, 5.682], [1.018, 1.105, 11.456], [10.381, 6.288, 9.58], [4.55, 7.909, 7.192], [4.956, 1.79, 9.954], [6.599, 3.22, 7.739], [0.977, 0.293, 7.654], [2.572, 4.368, 7.872], [8.006, 5.201, 15.264], [0.075, 10.36, 8.964], [0.926, 8.763, 11.441], [7.384, 9.125, 10.255], [10.41, 6.859, 5.05], [5.935, 7.939, 12.102], [3.802, 6.824, 6.227], [7.495, 2.528, 10.068], [9.294, 2.764, 6.116], [8.207, 4.816, 9.377], [5.089, 1.95, 5.844], [6.73, 7.704, 10.726], [5.386, 4.188, 10.561], [7.906, 3.385, 8.717], [0.787, 2.36, 12.365], [3.947, 0.714, 7.745], [6.662, 9.767, 13.908], [9.305, 6.053, 7.267], [0.126, 1.101, 10.042], [6.349, 5.993, 7.222], [2.937, 4.235, 9.451], [6.014, 2.656, 10.816], [7.565, 9.588, 8.716], [6.233, 4.165, 5.285], [0.323, 7.615, 12.336], [6.339, 5.727, 5.615], [6.504, 0.295, 8.49], [4.967, 0.514, 8.97], [3.518, 9.994, 11.211], [2.498, 0.951, 5.6], [7.126, 8.416, 7.697], [6.422, 2.822, 6.152], [9.533, 4.225, 5.39], [9.621, 4.827, 11.697], [5.761, 7.131, 9.539], [3.275, 5.204, 11.979], [4.417, 9.778, 9.872], [5.906, 7.376, 7.927], [0.085, 10.274, 17.905], [7.236, 0.323, 18.403], [1.788, 6.622, 15.594], [8.849, 7.015, 23.521], [5.233, 8.211, 19.628], [1.846, 8.269, 21.937], [3.63, 7.005, 20.245], [1.849, 0.294, 22.132], [3.598, 9.681, 22.421], [5.348, 8.269, 21.939], [7.364, 5.431, 18.486], [0.101, 5.865, 23.945], [3.598, 3.058, 23.892], [8.848, 5.542, 22.135], [0.098, 8.305, 23.894], [5.347, 3.018, 21.936], [7.094, 3.057, 23.891], [7.098, 8.307, 23.896], [3.6, 0.618, 23.945], [0.325, 3.489, 16.004], [3.551, 4.266, 20.342], [3.25, 3.567, 15.163], [3.598, 4.43, 22.421], [0.098, 9.68, 22.423], [3.885, 1.859, 19.542], [2.001, 9.38, 18.143], [0.099, 3.056, 23.89], [7.097, 0.618, 23.95], [1.849, 3.02, 21.936], [8.672, 9.395, 18.2], [9.273, 1.344, 18.605], [3.599, 5.867, 23.948], [5.354, 9.967, 18.269], [8.847, 8.269, 21.939], [5.35, 0.293, 22.131], [9.174, 2.464, 16.677], [3.312, 0.99, 16.513], [5.347, 5.544, 22.132], [7.226, 5.773, 13.994], [7.098, 9.68, 22.425], [0.063, 8.594, 16.596], [1.85, 7.014, 23.519], [5.38, 3.18, 19.85], [4.695, 7.19, 17.975], [2.107, 2.737, 16.437], [8.847, 0.293, 22.136], [2.406, 3.945, 18.018], [5.349, 1.765, 23.519], [5.397, 4.538, 18.401], [8.848, 1.765, 23.521], [5.348, 7.015, 23.521], [7.097, 5.868, 23.945], [7.42, 1.273, 16.651], [3.453, 0.29, 18.395], [6.899, 7.006, 19.727], [0.099, 0.617, 23.946], [1.849, 1.766, 23.519], [0.149, 3.802, 20.237], [0.082, 9.083, 20.113], [1.982, 8.156, 19.812], [7.097, 4.43, 22.42], [3.56, 9.544, 20.218], [0.099, 4.43, 22.42], [7.065, 5.618, 16.537], [8.176, 3.551, 15.181], [7.202, 4.286, 20.306], [8.663, 8.143, 19.772], [1.851, 5.544, 22.129], [1.936, 3.007, 19.759], [3.594, 8.308, 23.891], [8.847, 3.019, 21.937], [0.313, 6.69, 16.88], [2.05, 9.11, 14.887], [3.556, 5.695, 18.722], [0.089, 0.922, 16.308], [4.696, 5.964, 15.311], [8.761, 2.712, 12.659], [7.093, 9.488, 20.254], [9.451, 5.977, 15.448], [8.579, 7.926, 13.63], [5.512, 1.6, 14.818], [8.8, 2.905, 19.859], [1.163, 4.972, 13.49], [4.46, 10.175, 12.518], [1.585, 6.631, 18.567], [4.429, 8.273, 14.303], [1.51, 1.357, 18.676], [8.619, 3.85, 18.066], [9.146, 6.614, 18.519]]}, "structure_after_r2SCAN": {"cell_angstrom": [10.5, 10.5, 29.0], "elements": "Si O O O O O O O O O Si Si O Si O O O O O Si O O Si Si Si O O Si O O O O O Si Si Si Si O O O Si O Si O O Si O Si O O O O O O O Si Si O O Si O Si Si O O Si O O O O O Si Hf Hf O Hf Hf O O O Hf O Hf O O O O O O O O O O O Hf Hf O O O O O O O O O O O Hf O O O Hf O Hf Hf O Hf O O Hf O Hf Hf O O Hf O O Hf O O Hf Hf O Hf O O O Hf O Hf O O Hf Ba Sc O Ba Ba O O Ba Ba Sc Ba O O O O O O", "tags": "01001000000011111010000110011010001111010101011010101011001001100001111011121212221222222221112211222112122112121211121212221112211121211112122111111111111111111", "positions_angstrom": [[1.001, 0.464, 6.048], [0.543, 9.021, 9.806], [0.733, 9.462, 5.421], [10.414, 1.648, 5.706], [2.583, 8.568, 11.364], [9.079, 9.995, 8.385], [3.467, 5.588, 7.26], [7.79, 6.24, 5.06], [2.524, 7.428, 5.435], [0.857, 7.606, 7.373], [3.625, 1.691, 6.511], [9.263, 5.832, 5.642], [0.622, 10.115, 12.18], [5.46, 8.837, 13.223], [6.203, 2.284, 12.279], [6.937, 1.385, 19.207], [8.138, 6.775, 10.971], [1.061, 4.887, 7.609], [2.649, 0.684, 10.971], [0.24, 6.236, 8.002], [2.949, 3.075, 6.998], [9.174, 3.035, 7.739], [0.988, 7.881, 5.77], [9.144, 5.592, 10.432], [3.937, 4.628, 10.673], [4.939, 6.402, 5.112], [7.831, 2.153, 5.682], [1.113, 1.007, 11.412], [10.402, 6.263, 9.575], [4.55, 7.909, 7.192], [4.94, 1.773, 9.927], [6.599, 3.22, 7.739], [0.977, 0.293, 7.654], [2.572, 4.368, 7.872], [8.072, 4.83, 14.91], [0.079, 10.33, 8.95], [0.932, 8.676, 11.376], [7.399, 9.094, 10.247], [10.41, 6.859, 5.05], [5.963, 7.777, 12.048], [3.802, 6.824, 6.227], [7.507, 2.479, 10.023], [9.294, 2.764, 6.116], [8.184, 4.824, 9.346], [5.089, 1.95, 5.844], [6.804, 7.637, 10.7], [5.441, 4.161, 10.506], [7.906, 3.385, 8.717], [0.91, 2.265, 12.311], [3.947, 0.714, 7.745], [6.728, 9.601, 13.798], [9.305, 6.053, 7.267], [0.156, 1.055, 10.04], [6.349, 5.993, 7.222], [2.968, 4.274, 9.45], [6.022, 2.624, 10.765], [7.565, 9.588, 8.716], [6.233, 4.165, 5.285], [0.317, 7.538, 12.272], [6.339, 5.727, 5.615], [6.504, 0.295, 8.49], [4.965, 0.488, 8.962], [3.556, 9.85, 11.162], [2.498, 0.951, 5.6], [7.126, 8.416, 7.697], [6.422, 2.822, 6.152], [9.533, 4.225, 5.39], [9.658, 4.644, 11.574], [5.805, 7.083, 9.526], [3.42, 5.24, 11.974], [4.467, 9.706, 9.824], [5.906, 7.376, 7.927], [0.16, 9.84, 17.562], [7.299, -0.132, 18.006], [1.908, 6.204, 15.356], [8.938, 6.549, 23.11], [5.316, 7.756, 19.207], [1.935, 7.804, 21.525], [3.726, 6.555, 19.825], [1.938, -0.171, 21.72], [3.687, 9.216, 22.009], [5.437, 7.804, 21.527], [7.411, 4.998, 18.099], [0.19, 5.4, 23.533], [3.687, 2.593, 23.48], [8.938, 5.077, 21.724], [0.187, 7.839, 23.482], [5.436, 2.553, 21.524], [7.183, 2.592, 23.48], [7.187, 7.842, 23.485], [3.689, 0.153, 23.534], [0.362, 3.074, 15.58], [3.636, 3.815, 19.926], [3.301, 3.168, 14.795], [3.688, 3.964, 22.009], [0.187, 9.214, 22.012], [3.979, 1.416, 19.105], [2.089, 8.902, 17.714], [0.188, 2.591, 23.478], [7.186, 0.152, 23.538], [1.938, 2.554, 21.524], [8.737, 8.951, 17.794], [9.358, 0.908, 18.22], [3.688, 5.402, 23.536], [5.428, 9.515, 17.848], [8.936, 7.804, 21.527], [5.439, -0.172, 21.72], [9.241, 2.045, 16.31], [3.337, 0.57, 16.136], [5.436, 5.078, 21.72], [7.356, 5.457, 13.636], [7.187, 9.215, 22.014], [0.085, 8.148, 16.225], [1.939, 6.549, 23.107], [5.459, 2.724, 19.446], [4.816, 6.708, 17.578], [2.136, 2.306, 16.014], [8.936, -0.172, 21.724], [2.443, 3.469, 17.619], [5.438, 1.3, 23.107], [5.477, 4.049, 17.97], [8.937, 1.3, 23.109], [5.437, 6.55, 23.11], [7.186, 5.403, 23.534], [7.524, 0.851, 16.282], [3.525, -0.165, 18.001], [6.987, 6.566, 19.336], [0.188, 0.152, 23.534], [1.938, 1.301, 23.107], [0.232, 3.346, 19.83], [0.167, 8.647, 19.692], [2.073, 7.707, 19.417], [7.186, 3.965, 22.009], [3.642, 9.096, 19.806], [0.188, 3.965, 22.008], [7.116, 5.265, 16.16], [8.199, 3.179, 14.863], [7.274, 3.842, 19.9], [8.74, 7.704, 19.371], [1.94, 5.079, 21.717], [2.015, 2.539, 19.367], [3.683, 7.843, 23.479], [8.936, 2.554, 21.525], [0.385, 6.259, 16.577], [2.136, 8.784, 14.678], [3.628, 5.231, 18.305], [0.216, 0.5, 15.963], [4.761, 5.592, 14.83], [8.829, 2.434, 12.422], [7.174, 9.046, 19.844], [9.539, 5.554, 15.15], [8.658, 7.768, 13.753], [5.545, 1.403, 14.62], [8.873, 2.462, 19.459], [1.184, 4.722, 13.304], [4.474, 9.987, 12.487], [1.647, 6.16, 18.242], [4.536, 8.046, 14.247], [1.576, 0.833, 18.4], [8.686, 3.428, 17.673], [9.228, 6.169, 18.149]]}, "run_times": ["melt and quench of 2 cells with the learned potential PET-MAD, 64 runs (161 atoms): 2,143 to 4,355 s each on 4 vCPUs (AMD EPYC, Intel Xeon).", "r²SCAN relaxation, 127 runs (161 atoms): 105 to 1,159 s each on 16 vCPUs (AMD EPYC, Intel Xeon).", "HSE06 single point, 4 runs (161 atoms): 403 to 1,160 s each on 16 vCPUs (AMD EPYC, Intel Xeon)."]}